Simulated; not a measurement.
{"film": "amorphous Ga–Zn oxide (Ga:Zn = 1:1)", "defect": "one H in an oxygen vacancy", "method": "Plane-wave PAW DFT in VASP 6.6.1, with the potentials In_d, Ga_d_GW, Zn, O and H, at 450 eV, in a periodic amorphous cell of about 72 metal atoms, made self-consistent at the one k-point (¼, ¼, ¼). Each run begins with a rough one in PBEsol, which in a charged cell gives a BRMIX warning, as it starts from neutral atoms. Every run is a single point at a structure that r²SCAN relaxed in our DFT code, in a cell that a learned potential had quenched. A defect's structure is a minimum from a search about one site. It needn't be the lowest there, nor its charge the stable one. The cell has one defect for about 100 O, and a uniform background cancels any charge. Its O are matched to the perfect film's by the least movement, which also names any vacant site, and a distance from the defect is from the nearest of that site and its H. r²SCAN and LAK are meta-GGAs, and HSE06 is a screened hybrid. A quadrupole coupling, as NMR sees it, is C_Q = eQV_zz/h, where V_zz is the largest principal value in size of the electric field gradient at the nucleus, with the atoms at rest and no spin. η is that tensor's asymmetry, from 0 to 1, and near 1 the sign of C_Q means little. Q is 2.85783 for ²H, −25.58 for ¹⁷O, 772 for ¹¹⁵In, 107 for ⁷¹Ga and 122 for ⁶⁷Zn, in mb (Pyykkö, Mol. Phys. 116, 1328, 2018), the last good to 8%. The cores are frozen, so their polarisation is left out. The atoms described are any H, any hydroxyl's O, the nearest metal to any H on metal and, where electrons are trapped, the nearby metal or pair of metals whose spheres gain most s electrons in r²SCAN. Beside an H, those must also match the metals that hold the electrons in our DFT code. If that leaves no O or no metal, the most changed one is added, which is that within 4 Å whose 1s level the defect moves most, up or down. In, Ga and Zn count as bonded to O within 2.65, 2.35 and 2.5 Å, and to H within 2.45, 2.2 and 2.25, and H to O within 1.3.", "film's_making": "The film is modelled by 8 cubic, periodic and stoichiometric cells of 162 atoms, with no surface and no hydrogen of their own. A learned potential cooled each from a melt, at 10 K/ps from 1,900 to 700 K, at no pressure. r²SCAN relaxed the cells to zero pressure, though a cube keeps a shear stress of about 1 GPa, and aged them: it put a vacancy (neutral, and +2) or a proton at each O, or a hydride beside each metal atom, relaxed, undid that and relaxed again, and kept any form that was over 0.04 eV lower with no O–O or metal–metal bond. A wider search can still find lower ones. A sputtered or ALD film isn't made so, and its structure may differ.", "known_errors": "Against PySCF's r²SCAN with all electrons in 11 small molecules, the gradients at In, Ga and Zn were on average 10 to 12% too small with the usual potentials, and 2 to 4% with semicore ones, which free the next s and p shells. With either they were about 4% too small at O, and 3% too large at H. In four cells of amorphous InGaZnO₄, semicore potentials raised In's by 10%, Ga's by 9% and Zn's by 4%. No value here is corrected for that. In five defects' cells with the usual potentials, a cutoff of 600 eV or four k-points moved an element's in r²SCAN by under 1% on average. No larger cell was tried, and no second code has repeated a film.", "lab_check": "Against seven measured couplings of Zn, Ga and O in crystalline oxides and hydroxides, r²SCAN's median miss was 20%, which misses our bar of 15%, LAK's 20% and HSE06's 18%. r²SCAN's were 20 to 26% too small at three Ga, 43% at the one Zn, and up to 17% too large at three O. With semicore potentials, which we tried afterwards, its median miss was 18%. We found none at In or H, or in a film.", "series": "Quadrupole couplings: single H atoms in oxygen vacancies in amorphous Ga–Zn oxide (Ga:Zn = 1:1)", "cell": {"name": "cell 4, site 148", "atoms_with_no_defect": "Ga36 Zn36 O90", "side_Å": 12.64, "film's_density_g/cm³": 5.17}, "charge": "−1", "hydrogen_is": "H on metal", "metals_about_the_vacant_site_in_the_perfect_film": "Ga2Zn2", "atoms_within_4_Å_of_the_defect_or_described_below,_by_their_numbers_in_this_cell,_xyz_in_Å": "the vacant site: 1.07 1.03 -0.91; H 161: 0.00 0.00 0.00; Ga 10: 0.11 1.51 -0.75; Ga 21: 1.68 0.48 -2.36; Zn 71: 1.70 -0.70 0.48; Zn 57: -1.01 -0.38 1.57; O 154: 0.88 2.56 0.66; Zn 51: 2.78 2.11 0.36; O 150: 0.81 -1.04 2.09; O 108: 2.19 -1.15 -1.37; O 115: -2.31 -1.08 0.12; O 91: -1.39 1.60 1.71; O 88: -1.62 1.66 -1.44; O 145: 3.41 0.28 0.60; Zn 41: -2.75 0.09 -1.46; O 98: 2.87 1.49 -3.48; O 114: 0.79 -0.18 -3.87; O 138: 3.39 3.27 -1.13; Zn 56: -1.88 -2.35 -1.20; Zn 45: 2.60 3.45 -2.91; O 116: -0.25 -2.83 -2.26; Zn 67: 1.52 -3.03 -1.55; Zn 60: 4.25 -0.93 -0.80; Ga 4: -0.21 3.09 2.10; O 105: -2.12 -1.05 -3.06; O 73: -2.08 -1.37 2.96; O 81: 0.80 3.97 -3.41; Ga 6: -3.09 2.15 1.32", "about_this_form": ["Its H is bonded as at charge +1, and metals nearby trap the two further electrons. Except in Ga-rich films with no In, such forms nearly always lie over their site's form at +1 in HSE06, even with the Fermi level at the conduction edge."], "nuclei": [{"nucleus": "²H of atom 161", "is": "an H on metal", "neighbours_(and_how_many_O_each_metal_has)": "Ga at 1.69 Å (2 O), Zn at 1.90 Å (3 O), Zn at 1.90 Å (4 O); nearest O at 2.47 and 2.55 Å", "C_Q_MHz": {"r²SCAN": 0.046, "LAK": 0.047, "HSE06": 0.047}, "η": {"r²SCAN": 0.58, "LAK": 0.59, "HSE06": 0.6}}, {"nucleus": "¹⁷O of atom 88", "is": "the most changed O within 4 Å", "neighbours_(and_how_many_O_each_metal_has)": "Ga at 1.87 Å (4 O), Ga at 1.88 Å (2 O), Zn at 1.93 Å (4 O)", "from_the_defect_Å": 2.73, "in_the_perfect_film": "Ga at 1.83 Å (4 O), Zn at 1.89 Å (4 O), Ga at 1.90 Å (5 O)", "moved_from_there_Å": 0.19, "in_the_perfect_film_in_r²SCAN": {"C_Q_MHz": 5.05, "η": 0.32}, "C_Q_MHz": {"r²SCAN": 5.79, "LAK": 5.44, "HSE06": 6.01}, "η": {"r²SCAN": 0.58, "LAK": 0.6, "HSE06": 0.58}}, {"nucleus": "⁷¹Ga of atom 10", "is": "a metal with a share of the trapped electrons", "neighbours": "O at 1.88 and 1.92 Å; H at 1.69 Å; nearest metal Ga at 2.47 Å", "from_the_defect_Å": 1.09, "in_the_perfect_film": "O at 1.89, 1.90, 1.94, 1.96 and 2.10 Å; nearest metal Ga at 2.91 Å", "moved_from_there_Å": 0.86, "s_electrons_gained_in_r²SCAN": 0.14, "in_the_perfect_film_in_r²SCAN": {"C_Q_MHz": -20.2, "η": 0.83}, "C_Q_MHz": {"r²SCAN": 12.7, "LAK": 13.4, "HSE06": 14.0}, "η": {"r²SCAN": 0.5, "LAK": 0.64, "HSE06": 0.52}}, {"nucleus": "⁷¹Ga of atom 21", "is": "a metal with a share of the trapped electrons", "neighbours": "O at 1.87, 1.93 and 1.98 Å; nearest metal Ga at 2.47 Å", "from_the_defect_Å": 1.66, "in_the_perfect_film": "O at 1.84, 1.85, 1.88 and 1.89 Å; nearest metal Zn at 2.84 Å", "moved_from_there_Å": 0.3, "s_electrons_gained_in_r²SCAN": 0.1, "in_the_perfect_film_in_r²SCAN": {"C_Q_MHz": 16.4, "η": 0.97}, "C_Q_MHz": {"r²SCAN": -21.4, "LAK": -22.5, "HSE06": -22.4}, "η": {"r²SCAN": 0.52, "LAK": 0.49, "HSE06": 0.52}}], "other_atoms_within_4_Å": {"columns": "the atom (and its neighbours), its distance from the defect in Å, C_Q in MHz in the perfect film in r²SCAN, the same here in r²SCAN, LAK and HSE06, and η here in r²SCAN", "rows": ["Zn 71 (3 O and 1 H, was 4 O) 1.90 -27.6 38.8 39.3 39.5 0.79", "Zn 57 (4 O and 1 H, was 4 O) 1.90 16.4 11.0 11.2 11.3 0.17", "O 154 (Ga2Zn) 2.20 5.18 5.70 5.32 5.88 0.62", "Zn 51 (4 O, was 5 O) 2.39 13.7 14.2 14.5 14.3 0.68", "O 150 (GaZn2) 2.47 4.80 4.42 4.10 4.56 0.57", "O 108 (GaZn3) 2.49 -3.26 -3.01 -2.95 -3.11 0.39", "O 115 (Zn4) 2.55 -3.21 -3.32 -3.10 -3.45 0.57", "O 91 (Ga2Zn) 2.72 3.30 5.70 5.41 5.85 0.11", "O 145 (Zn4) 2.88 2.69 2.80 2.71 2.85 0.91", "Zn 41 (4 O) 3.12 13.5 13.3 13.6 13.6 0.68", "O 98 (GaZn3) 3.18 -2.78 -2.13 -2.01 -2.25 0.26", "O 114 (Ga2Zn) 3.21 5.74 5.62 5.22 5.86 0.55", "O 138 (Zn4) 3.22 -1.34 -1.45 -1.38 -1.49 0.55", "Zn 56 (4 O) 3.24 37.2 36.9 37.5 37.7 0.71", "Zn 45 (4 O) 3.49 23.3 20.2 20.4 20.3 0.59", "O 116 (GaZn3) 3.63 -2.47 -2.38 -2.29 -2.48 0.95", "Zn 67 (4 O) 3.73 14.5 -14.9 -15.1 -15.4 0.83", "Zn 60 (6 O) 3.73 15.8 18.5 18.9 18.7 0.16", "Ga 4 (4 O) 3.75 29.3 22.3 22.7 23.0 0.54", "O 105 (GaZn3) 3.86 4.40 4.32 4.02 4.43 0.46", "O 73 (GaZn3) 3.87 -3.30 -3.15 -2.99 -3.29 0.43", "O 81 (Ga2Zn) 3.87 5.46 5.24 4.89 5.42 0.58", "Ga 6 (4 O) 3.99 15.1 19.9 20.2 21.1 0.86"]}, "run_times": ["r²SCAN ground state, with core levels and field gradients, in VASP, 2 runs (162 atoms): 352 to 679 s each on 16 vCPUs (AMD EPYC).", "LAK ground state, with core levels and field gradients, in VASP (162 atoms): 375 s on 16 vCPUs (AMD EPYC).", "HSE06 ground state, with core levels and field gradients, in VASP (162 atoms): 3,519 s on 16 vCPUs (AMD EPYC)."]}